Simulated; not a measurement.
{"formula": "Cs2LiCmAt6", "space_group": "Fm-3m", "property": "band gap", "method": {"name": "HSE06, without phonons or spin–orbit coupling, but for the values that name the coupling", "program": "dft", "known_error": "We have no test on such magnets, and in our tests on four magnetic dioxides of actinides HSE06 missed the measured gap by 0.3 eV on average."}, "notes": ["Whether the gap is direct is judged in the zone of the magnetic cell, which is twice as large as the crystal's primitive cell and folds its bands.", "That is with the moments along c, and is only an estimate, since a magnet's band edges may be other states in the two methods.", "The remaining notes are on the crystal's structure and ground state.", "Nearly all the compounds of At and Cm from which the hull is built are copies of like elements' compounds, so a missing competing phase is likelier than usual.", "Spin–orbit coupling, left out unless a result names it, is strong in At. In our r²SCAN tests it raised four astatides' formation energies by 0.2 eV per At atom, lowered KAtF₄'s by as much, and narrowed the astatides' gaps by up to 0.9 eV.", "r²SCAN+rVV10 can choose the wrong magnetic order, or give one to a crystal that really has none."], "caution": "The crystal's structure or ground state is in some doubt; see the notes after the results.", "structure": {"cell": {"a": 12.274}, "sites": [["Cs", "8c", 0.25, 0.25, 0.25], ["Li", "4a", 0, 0, 0], ["Cm", "4b", 0.5, 0.5, 0.5], ["At", "24e", 0.2448, 0, 0]], "relaxed_in": "r²SCAN+rVV10", "starting_structure": "a guess, made by putting other elements into another crystal's structure, with its cell estimated from like compounds, by learned potentials and a fit to DFT's volumes"}, "values": {"band_gap_eV": 3.5, "gap_type": "direct", "least_direct_gap_eV": 3.5, "band_gap_with_spin_orbit_eV": 2.83}, "ground_state": {"method": "r²SCAN+rVV10", "program": "dft", "energy_above_hull_meV_per_atom": 13, "band_gap_eV": 2.36, "band_gap_with_spin_orbit_eV": 1.69, "magnetic_order": "antiferromagnetic", "kind_of_order_is_decided_in_this_method": false}, "notes_on_the_results": {"notes": ["The gap with spin–orbit coupling is HSE06's, less the 0.67 eV that the coupling takes from the gap in r²SCAN+rVV10 on this structure.", "The remaining notes are on the crystal's structure and ground state.", "The magnetic order is undecided, since the lowest states are too close to rank with confidence. The spins lie 8.7 Å or more apart and hardly couple, so they would be paramagnetic at all but the lowest temperatures.", "The ground state's band edges weren't searched for again with spin–orbit coupling, so its gap with that may be too wide."]}, "run_times": {"this_property": ["HSE06 single point with band energies (20 atoms, 8 k-points, bands at 3 k-points, spin-polarised): 8.5 min on 32 vCPUs (Intel Xeon)."]}}